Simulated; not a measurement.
{"formula": "Zr3Pt2Ga4", "space_group": "C2/m", "property": "Bader charges", "method": {"name": "r²SCAN, with Bader's analysis of the density", "program": "our DFT code", "known_error": "In our tests on over 100 crystals, our DFT code's and VASP's mean charges of an element differed by 0.01 e in the median, and by about 0.3 e at most, in perchlorates, where our DFT code's match a calculation with all the electrons."}, "notes": ["Sites are numbered by element in the order of the structure's list, and are given only where an element's atoms differ by 0.05 e or more.", "A Bader charge is not an oxidation state: in a salt it's usually smaller, and in an alloy it also counts how the atoms share the space.", "Our own script averages the atoms' charges, and gives any maximum of the density on a bond between two like atoms of a non-metal or metalloid to those atoms.", "Electrons between the atoms, as in an electride, count as an atom's unless the density has a maximum there.", "The values leave out spin–orbit coupling."], "values": {"mean_charges_e": {"Zr": 1.43, "Pt": -1.72, "Ga": -0.21}, "charges_of_unlike_sites_e": {"Ga1": -0.1, "Ga2": -0.33}, "mean_basin_volumes_Å3": {"Zr": 14.6, "Pt": 23.4, "Ga": 16.4}}, "structure": {"cell": {"a": 9.718, "b": 4.427, "c": 8.351, "beta": 119.6}, "sites": [["Zr", "2a", 0, 0, 0], ["Zr", "4i", 0.3381, 0, 0.3256], ["Pt", "4i", 0.3878, 0, 0.724], ["Ga", "4i", 0.0897, 0, 0.4214], ["Ga", "4i", 0.3057, 0, 0.9719]], "relaxed_in": "r²SCAN", "starting_structure": "a calculated one from the Alexandria database"}, "ground_state": {"method": "r²SCAN", "program": "our DFT code", "energy_above_hull_meV_per_atom": 67, "magnetic_order": "none"}, "run_times": {"this_property": ["Our DFT code, r²SCAN single point with Bader charges (9 atoms, 576 k-points): 17 s on 16 vCPUs (AMD EPYC)."]}}